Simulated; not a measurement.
{"formula": "NaBa4U3O12", "space_group": "Im-3m", "property": "relaxed structure and formation energy", "method": {"name": "r²SCAN+U (U = 1 eV on uranium)", "program": "dft", "known_error": "On oxides and halides of Ce and uranium in our tests, it missed measured formation enthalpies by 0.04 eV per atom on average."}, "notes": ["A learned potential took the relaxation's first steps, and DFT finished it. No distortion of lower symmetry was looked for, except any that an order of spins or orbitals brings, so the crystal may be unstable against one.", "The values with spin–orbit coupling rest on a further run, with no atom moved and the spins started along c. All the others leave it out.", "The hull is built from a list of measured and predicted phases of these elements, in the same method. Most of those were relaxed by a learned potential and then loosely by DFT, which in a few left the potential's cell as it was.", "The energies of the metals with a U, and of O₂, F₂ and Cl₂, each have a shift that is fitted to measured formation enthalpies.", "A label such as O1 counts that element's sites, in the structure's order.", "The formation energy is relative to bcc Na, bcc Ba, uranium's fitted energy and O₂'s fitted energy.", "Our list of phases has no other structure of this formula, so none was compared.", "The moments on uranium are the spins alone, without the orbital moment, which opposes the spin and is usually as large or larger. The real moments on uranium, and their order, may be quite different, or they may vanish.", "Uranium has no stable isotope, so this crystal is radioactive.", "The formation energy isn't corrected for spin–orbit coupling.", "In our tests on UO₂, CeO₂ and CeF₃, the gap in r²SCAN+U was about 1 to 3 eV too narrow (against the measured gaps in Chen and Kaltsoyannis, J. Phys. Chem. C 126, 11426, 2022; Lukens et al., Chemical Science, 2023; and Itoh et al., Journal of Luminescence, 2009).", "With spin–orbit coupling a gap in r²SCAN+U is usually too narrow, so it needn't be nearer the real one than the gap without.", "r²SCAN+U can choose the wrong magnetic order, or give one to a crystal that really has none."], "caution": "Some of these results are doubtful; see the notes after them.", "values": {"formation_energy_eV_per_atom": -3.353, "energy_above_hull_meV_per_atom": 0, "band_gap_eV": 2.53, "density_g_per_cm3": 7.26, "volume_Å3_per_atom": 16.9, "magnetic_order": "antiferromagnetic", "kind_of_order_is_decided_in_this_method": true, "net_moment_μB_per_formula_unit": 0.0, "band_gap_with_spin_orbit_eV": 2.06, "dimensions_of_bonding": 3, "is_polar": false, "nearest_neighbours_Å": {"U–O": 2.02, "Na–O": 2.37, "Ba–O": 3.1}, "neighbours": {"Na": "6 O at 2.37 Å [NaO₆ octahedron]", "Ba": "12 O (6 at 3.10 and 6 at 3.11 Å) [BaO₁₂ cuboctahedron]", "U": "6 O (2 at 2.02 and 4 at 2.19 Å) [UO₆ octahedron]", "O1": "2 U at 2.19 Å (180° apart) and 4 Ba at 3.10 Å", "O2": "1 U at 2.02 Å, 1 Na at 2.37 Å and 4 Ba at 3.11 Å"}, "shortest_distances_of_other_pairs_Å": {"Na–Ba": 3.8, "Ba–U": 3.8}, "lowest_mixture_of_other_formulas": [{"formula": "Ba2U2O7", "space_group": "Imma", "share_of_atoms": 0.629, "formation_energy_eV_per_atom": -3.538, "structure_is_from": "the Materials Project"}, {"formula": "NaBa3UO6", "space_group": "R-3c", "share_of_atoms": 0.314, "formation_energy_eV_per_atom": -3.105, "structure_is_by_analogy": true}, {"formula": "Na3UO4", "space_group": "Fmmm", "share_of_atoms": 0.057, "formation_energy_eV_per_atom": -2.647, "structure_is_by_analogy": true}], "energy_above_that_mixture_meV_per_atom": -2}, "structure": {"cell": {"a": 8.776}, "sites": [["Na", "2a", 0, 0, 0], ["Ba", "8c", 0.25, 0.25, 0.25], ["U", "6b", 0, 0.5, 0.5], ["O", "12d", 0.25, 0, 0.5], ["O", "12e", 0.2697, 0, 0]], "relaxed_in": "r²SCAN+U (U = 1 eV on uranium)", "before_relaxation": {"source": "a calculated one from the Alexandria database", "space_group": "Im-3m", "cell": {"a": 8.837}, "sites": [["Na", "2a", 0, 0, 0], ["Ba", "8c", 0.25, 0.25, 0.25], ["U", "6b", 0, 0.5, 0.5], ["O", "12d", 0.25, 0, 0.5], ["O", "12e", 0.2706, 0, 0]]}}, "notes_on_the_results": {"notes": ["Through its 6 O, Na shares faces with 8 Ba, and corners with 6 U. Through its 12 O, Ba shares faces with 2 Na, 6 Ba and 6 U, and corners with 12 Ba. Through its 6 O, U shares faces with 8 Ba, and corners with 2 Na and 4 U (U–O–U 180°).", "The relaxed crystal is itself among the listed phases, one from Alexandria.", "Occupations of the f shells' natural orbitals, out of 1 for each spin, with U = 1 eV on uranium: U, majority 0.99, 0.34, 0.19 × 2, 0.09 × 2, 0.06 and minority 0.27, 0.15 × 2, 0.09 × 2, 0.06, 0.00. These 5f orbitals are found without spin–orbit coupling, which would mix them, so the real states are combinations of them.", "The electrons with a U may settle in several states, and this is the lowest that a search found in this cell.", "Whether the band gap is direct is left open, since the calculated cell, of 40 atoms, is nearly 8 copies of a smaller one, whose bands it folds together.", "Its band edges weren't searched for again with spin–orbit coupling, so its gap with that may be too wide."]}, "run_times": {"relaxation_and_ground_state": ["The learned potential PET-OMat, first guess at the structure, which DFT may not use (20 atoms): 8 s on 4 vCPUs (AMD EPYC).", "r²SCAN+U single point, 12 runs: from 28 s (20 atoms, 3×3×3 k-mesh, spin-polarised, light settings) to 3.8 min (40 atoms, 16 k-points, spin-polarised, light settings) on 4 vCPUs (Intel Xeon), summing to 16 min.", "r²SCAN+U single point, 2 runs (spin-polarised): 28 s (40 atoms, 54 k-points) and 29 s (20 atoms, 108 k-points) on 16 vCPUs (AMD EPYC).", "r²SCAN+U search for the lowest filling of the orbitals, 2 runs (spin-polarised, light settings): 66 s (40 atoms, 4 k-points) and 2.8 min (20 atoms, 2×2×2 k-mesh) on 4 vCPUs (Intel Xeon).", "r²SCAN+U relaxation (20 atoms, 3×3×3 k-mesh, spin-polarised, 5 steps): 1.7 min on 4 vCPUs (Intel Xeon).", "r²SCAN+U single point with band energies, 3 runs (40 atoms, spin-polarised): from 36 s (3×3×3 k-mesh, bands at 10 k-points) to 1.8 min (54 k-points, bands at 17 k-points) on 16 vCPUs, summing to 3.6 min.", "r²SCAN+U+SOC single point with band energies (40 atoms, 3×3×3 k-mesh, bands at 10 k-points): 14 min on 16 vCPUs (Intel Xeon).", "Together these used 6.5 vCPU-hours."]}}